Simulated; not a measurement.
{"formula": "Nb4VS8", "space_group": "P6_3/mmc", "property": "band gap", "method": {"name": "HSE06, without phonons or spin–orbit coupling", "program": "dft", "known_error": "In our tests HSE06 left no gap in two magnets that are measured to have one of about 1 eV or more."}, "notes": ["The calculation keeps the crystal's symmetry, so it could miss a gap that needs orbitals or charges to order, or atoms to pair.", "The remaining notes are on the crystal's structure and ground state.", "Without a U, r²SCAN can turn an insulating sulfide or selenide with moments into a metal, as r²SCAN did GaV₄S₈ in our tests, though most such metals had no gap in HSE06 either.", "r²SCAN can give a metal moments that are too large, or that the real one lacks, and can choose the wrong order."], "caution": "The crystal's structure or ground state is in some doubt; see the notes after the results.", "structure": {"cell": {"a": 6.685, "c": 12.232}, "sites": [["Nb", "2b", 0, 0, 0.25], ["Nb", "6h", 0.4947, 0.9894, 0.25], ["V", "2a", 0, 0, 0], ["S", "4f", "1/3", "2/3", 0.1208], ["S", "12k", 0.1661, 0.3322, 0.6224]], "relaxed_in": "r²SCAN", "starting_structure": "a calculated one from the Materials Project"}, "values": {"band_gap_eV": 0.0}, "ground_state": {"method": "r²SCAN", "program": "dft", "energy_above_hull_meV_per_atom": 0, "band_gap_eV": 0.0, "magnetic_order": "ferromagnetic", "kind_of_order_is_decided_in_this_method": false}, "notes_on_the_results": {"notes": ["Neither spin has a gap at the Fermi level in HSE06.", "The remaining notes are on the crystal's structure and ground state.", "The magnetic order is undecided, since the lowest states are too close to rank with confidence."]}, "run_times": {"this_property": ["HSE06 single point with band energies, 2 runs (26 atoms, 32 k-points, bands at 9 k-points, spin-polarised): 7.5 to 10 min each on 32 vCPUs (AMD EPYC).", "PBEsol+U single point, 2 runs (26 atoms, 12 k-points, spin-polarised): 18 to 22 s each on 4 vCPUs (AMD EPYC).", "PBEsol+U search for the lowest filling of the orbitals (26 atoms, 12 k-points, spin-polarised, light settings): 67 s on 4 vCPUs (AMD EPYC).", "Together these used 9.6 vCPU-hours."]}}